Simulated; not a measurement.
{"formula": "Pd8AuP2", "space_group": "C2/m", "property": "Mössbauer parameters", "of": {"nucleus": "197Au"}, "method": {"name": "r²SCAN", "program": "dft", "known_error": "Those of linear gold(I) were 11 to 38% too small, and those of square-planar gold(III) up to 1.9 mm/s off, most of all where the measured one is near zero."}, "notes": ["Spin–orbit coupling is left out, which can move the gradients at and beside Au. In our tests it moved some heavy elements' by next to nothing, and Bi's in Bi₂Se₃ by over half."], "structure": {"cell": {"a": 7.278, "b": 10.751, "c": 4.405, "beta": 104.19}, "sites": [["Pd", "4g", 0, 0.2513, 0], ["Pd", "4i", 0.3873, 0, 0.1966], ["Pd", "8j", 0.1969, 0.1306, 0.5905], ["Au", "2a", 0, 0, 0], ["P", "4h", 0, 0.3218, 0.5]], "relaxed_in": "r²SCAN", "starting_structure": "a calculated one from the Alexandria database"}, "values": {"sites": {"Au": {"isomer_shift_mm_per_s": null, "quadrupole_splitting_mm_per_s": -0.22, "Vzz_1e21_V_per_m2": -2.06, "asymmetry": 0.34, "Vzz_axis": "along b (towards a neighbouring Pd)"}}}, "ground_state": {"method": "r²SCAN", "program": "dft", "energy_above_hull_meV_per_atom": 15, "magnetic_order": "none"}, "notes_on_the_results": {"notes": ["The parameters are for atoms at rest. Velocities are for the γ ray of 77.3 keV. The splitting has the sign of eQVzz, for the ground level's tabulated quadrupole moment Q of +547 mb (Stone, IAEA, INDC(NDS)-0833, 2021).", "At Au the isomer shift comes out as +1.16 mm/s.", "By Löwdin's projections in the DFT code, Au's d orbitals hold 9.76 electrons, and dxy + dx²−y² − (dxz + dyz)/2 − dz² is +0.01, with z along the axis of Vzz. These counts move charge from anions to cations, so they compare only between sites with like neighbours, and to about 0.03 electron. A positive imbalance makes Vzz more positive, but uneven p orbitals, which aren't counted, often outweigh it.", "The isomer shift is against a source in Pt, from the density at the nucleus by a straight line that is fitted to the measured shifts of 12 sites. It misses those by nearly a fifth of their range, so the shift isn't given as a value."]}, "run_times": {"this_property": ["r²SCAN single point with electric field gradients (11 atoms, 1,296 k-points): 54 s on 16 vCPUs (Intel Xeon).", "r²SCAN single point with electric field gradients on a coarser k-mesh as a check (11 atoms, 588 k-points): 78 s on 4 vCPUs (Intel Xeon).", "r²SCAN single point (11 atoms, 588 k-points): 26 s on 16 vCPUs (AMD EPYC).", "Together these used 27 vCPU-minutes."]}}